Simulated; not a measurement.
{"formula": "AgGaGeSe4", "space_group": "I-4", "property": "spin–orbit splittings at the band edges", "method": {"name": "r²SCAN with spin–orbit coupling", "program": "dft", "known_error": "In our tests on 11 semiconductors with no atom heavier than tellurium, r²SCAN's split-off energies were typically 5% under the measured ones (in Carrier and Wei, arXiv:cond-mat/0403409), while its gaps are usually too narrow, and its spin splittings have had only one test against measurement (Sakano et al., arXiv:1205.3005)."}, "notes": ["The bands, and so the gap, were made self-consistent with spin–orbit coupling, with no atom moved.", "The remaining notes are on the crystal's structure and ground state.", "r²SCAN+rVV10 puts Cu's and Ag's filled d levels too high, so such a compound's gap is typically 0.6 to 1.1 eV too narrow, and can close."], "values": {"r²SCAN_gap_without_the_coupling_eV": 1.69, "r²SCAN_gap_with_the_coupling_eV": 1.59, "valence_top_at": "Γ", "conduction_bottom_at": "Γ", "valence_spin_splitting_meV": 0, "valence_spin_splitting_coefficient_α_eV_Å": 0.07, "conduction_spin_splitting_meV": 0, "conduction_spin_splitting_coefficient_α_eV_Å": "under 0.05"}, "measured": ["Measured on Ag0.5Ga0.5Ge0.5Se2 (alloy, I-42d): band gap 2.01 eV (UV-Vis diffuse reflectance).", "Measured on AgGaGeSe4 (tetragonal): band gap 2.27 eV."], "structure": {"cell": {"a": 5.765, "c": 10.458}, "sites": [["Ag", "2a", 0, 0, 0], ["Ga", "2c", 0, 0.5, 0.25], ["Ge", "2b", 0, 0, 0.5], ["Se", "8g", 0.2207, 0.2409, 0.6383]], "relaxed_in": "r²SCAN+rVV10", "starting_structure": "a calculated one, made by putting other elements into a structure from the Materials Project or the Crystallography Open Database and relaxing it with the learned potential PET-OMat"}, "ground_state": {"method": "r²SCAN+rVV10", "program": "dft", "energy_above_hull_meV_per_atom": 0, "magnetic_order": "none"}, "notes_on_the_results": {"notes": ["Without the coupling, neither edge is a threefold level that lies clear of the other bands, so no split-off energy is given.", "Spins at the valence edge: the band's two branches lie within 1 meV of each other. Near Γ they part by 2αk, with a linear coefficient α of 0.07 eV Å across [0 0 1] and next to nothing along it. The two branches carry next to no spin.", "Spins at the conduction edge: the band's two branches lie within 1 meV of each other. Near Γ they have no splitting that is linear in k, or one with a coefficient under 0.05 eV Å. The fit gives about 0.034, which is too small to be resolved here."]}, "run_times": {"this_property": ["r²SCAN single point, 2 runs (7 atoms): 10 s (4×4×4 k-mesh) and 19 s (245 k-points) on 4 vCPUs (AMD EPYC).", "r²SCAN single point with band energies, 3 runs (7 atoms, 4×4×4 k-mesh): from 12 s (bands at 13 k-points) to 22 s (bands at 62 k-points) on 4 vCPUs (AMD EPYC), summing to 46 s.", "r²SCAN+SOC single point with band energies (7 atoms, 4×4×4 k-mesh, with a search for the band edges over many further k-points): 27 s on 16 vCPUs (AMD EPYC).", "Together these used 12 vCPU-minutes."]}}